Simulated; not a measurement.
{"step": "a step that breaks In28–O223, In30–O123, Zn52–O67, Zn54–O61, Zn56–O194, Si158–N246 and N246–H249 and forms In28–O212, Zn52–N246, Zn54–O108, Zn56–N246 and O123–H249, which the search gave in place of Zn–O + NH₃ → Zn–NH₂ + H–O", "site": "one of the stack's own Zn–O bonds", "place": "0.6 Å into the amorphous SiO₂ from interface 1, amorphous InGaZnO₄ under amorphous SiO₂", "stack": "amorphous SiO₂ on amorphous InGaZnO₄", "model": "The clean cell has 245 atoms and is 11.0 × 11.0 Å in the plane. It repeats 14 Å of amorphous InGaZnO₄ and 12 Å of amorphous SiO₂, with no vacuum. The periodic stack has 14 Å of amorphous InGaZnO₄ and 12 Å of amorphous SiO₂, with two abrupt interfaces and no hydrogen. Both glasses were melted and quenched together, with walls to keep their cations from mixing, on the learned potential NEP89, and then annealed on the learned potential PET-MAD, while a restraint kept the layers from polarising along the normal. This one was chosen from 8 that r²SCAN relaxed, by their energies, gaps, built-in fields and odd coordinations. r²SCAN aged it by keeping whichever of 644 local disturbances lowered it, and relaxed its atoms and its period at a fixed area. The disorder of so small a cell leaves a built-in field of about 0.6 V/nm in the amorphous SiO₂, in r²SCAN. It is one model of many possible local structures.", "method": "Plane-wave PAW DFT in our DFT code, with waves that fade out about a cutoff of 510 eV and end at 561, the one k-point (¼, ¼, ¼) and 0.01 eV of Gaussian smearing. A model of springs sketched routes for this step, with its possible partners and the sides from which they meet. PET-MAD and another learned potential followed those, and proposed 2 routes. The meta-GGA r²SCAN took a single point at each one's top, and relaxed the ends of each, with all atoms free in a fixed lattice. It ran a climbing-image nudged elastic band of five inner images on 1 of them. The screened hybrid HSE06 then relaxed that route's ends and band again. The values in the double range-separated hybrid HISS are single points on HSE06's structures. The values in r²SCAN+rVV10 and the GGA RPBE are single points on r²SCAN's structures. The periodic images of each stage's fitted dipole are removed by this study's own model of layered dielectrics. Every functional's start, top and end were solved with a search for lower electronic states. This is one step at one site of one model, and another mechanism can be lower. The energies have no vibrations, tunnelling or temperature.", "known_errors": "Against 10 measured activation energies of H₂'s reaction with dangling bonds and of the H's loss, with zero-point terms, HSE06 was 0.35 eV off on average (16% of their size). That missed our marks, but beat predicting no change between like cases. The others' mean misses were: HISS 0.36 eV (17%), r²SCAN 0.39 eV (18%). At the Si and Ge of a channel, its barriers counted from H₂ in the gas were on average 0.33 eV too low (21%), and its energies to free an H atom 0.48 eV too high (18%). Some of the measured barriers count from H₂ dissolved in the oxide, which could move that first error by 0.1 eV (6%) either way. Those are all in Si, SiGe, SiC or SiO₂, and no other material's, passivant's or step's energy was checked. In 162 cases drawn at random, a wider search from another seed found a top over 0.1 eV lower in r²SCAN for 11, by up to 1.05 eV (65% of its barrier). In 124 cases, VASP's r²SCAN barrier on the same structures differed by 0.01 eV on average (0.9%).", "notes": ["The path was begun for the named step, so a more direct one between these ends can be much lower.", "In HSE06 and r²SCAN the step between the relaxed ends differs from its name, as Si158–N246 also breaks, O123–H249 also forms and O105–H249 is parted at both ends.", "In HSE06 and r²SCAN no part of the molecule ends on the bond's own O105.", "In HSE06 and r²SCAN an atom over 5 Å away moves by over 0.4 Å between the ends, so the energies may include a change in the stack itself.", "The two paths differ in whether In37–O130 changes, so some of the functionals' spread may come from that."], "conventions": "The reaction energy is the end's less the start's. Each is this route's own local minimum, with the reactants or the products side by side, and their lowest form can lie well under it. Atoms keep their numbers in the clean stack, but for added ones and the site's own H, which follow those, and z runs across the layers. Each near atom is given in one periodic image, so a bond may cross the cell's edge. An IAO charge is an atom's charge in our DFT code's intrinsic atomic orbitals.", "bonds_in_HSE06": {"broken": ["In28–O223", "In30–O123", "Zn52–O67", "Zn54–O61", "Zn56–O194", "Si158–N246", "N246–H249"], "formed": ["In28–O212", "Zn52–N246", "Zn54–O108", "Zn56–N246", "O123–H249"]}, "barrier_eV": {"HSE06": 4.21, "HISS": 4.12, "r²SCAN": 4.1, "r²SCAN+rVV10": 4.04, "RPBE": 4.54}, "reverse_barrier_eV": {"HSE06": 1.78, "HISS": 1.73, "r²SCAN": 1.75, "r²SCAN+rVV10": 1.74, "RPBE": 1.82}, "reaction_energy_eV": {"HSE06": 2.43, "HISS": 2.39, "r²SCAN": 2.35, "r²SCAN+rVV10": 2.31, "RPBE": 2.72}, "eV over the neutral site alone and NH₃ in the gas": {"start": {"HSE06": -0.48, "HISS": -0.5, "r²SCAN": -0.69, "r²SCAN+rVV10": -0.94, "RPBE": -0.08}, "top": {"HSE06": 3.73, "HISS": 3.63, "r²SCAN": 3.41, "r²SCAN+rVV10": 3.1, "RPBE": 4.45}, "end": {"HSE06": 1.95, "HISS": 1.9, "r²SCAN": 1.66, "r²SCAN+rVV10": 1.36, "RPBE": 2.64}}, "agreement_of_the_functionals": {"spread_of_the_barrier": "0.50 eV, or 12% of HSE06's barrier", "all_give_the_reaction_energy_one_sign": true}, "paths": {"HSE06": {"distance_along_it_angstrom": [0.0, 4.79, 8.85, 12.68, 18.06, 21.34, 24.0], "uncorrected_energy_eV": [0.0, 0.17, 0.74, 1.28, 2.13, 4.21, 2.43], "lengths_angstrom": {"In28–O212": [3.01, 2.99, 2.91, 2.78, 3.07, 2.62, 2.34], "In28–O223": [2.24, 2.24, 2.27, 2.32, 2.23, 2.36, 2.7], "In30–O123": [2.14, 2.14, 2.14, 2.16, 2.15, 2.15, 2.54], "Zn52–O67": [1.98, 2.0, 1.98, 1.98, 2.11, 2.95, 2.8], "Zn52–N246": [8.59, 6.26, 5.02, 4.73, 2.09, 1.94, 1.93], "Zn54–O61": [2.19, 2.18, 2.17, 2.16, 2.23, 2.41, 2.86], "Zn54–O108": [2.87, 2.87, 2.88, 2.91, 2.9, 2.87, 2.25], "Zn56–O105": [2.32, 2.27, 2.2, 2.06, 2.39, 2.87, 2.35], "Zn56–O194": [2.04, 2.06, 2.09, 2.2, 2.08, 2.72, 2.4], "Zn56–N246": [7.61, 6.04, 4.22, 2.18, 2.56, 1.96, 1.99], "O105–H249": [5.23, 3.62, 2.5, 3.11, 2.23, 0.97, 2.69], "O123–H249": [8.11, 7.02, 5.96, 6.22, 5.24, 2.98, 0.97], "Si158–N246": [1.99, 4.1, 5.87, 6.71, 8.35, 8.69, 8.6], "N246–H249": [1.02, 1.02, 1.01, 1.01, 1.02, 2.64, 4.85]}}, "r²SCAN": {"distance_along_it_angstrom": [0.0, 4.13, 6.91, 12.0, 16.89, 20.99, 23.63], "uncorrected_energy_eV": [0.0, 0.56, 0.47, 1.18, 2.03, 4.1, 2.35], "lengths_angstrom": {"In28–O212": [2.91, 2.93, 2.93, 2.64, 2.52, 2.51, 2.38], "In28–O223": [2.28, 2.26, 2.26, 2.39, 2.47, 2.41, 2.59], "In30–O123": [2.15, 2.15, 2.15, 2.17, 2.19, 2.16, 2.51], "In37–O130": [2.49, 2.51, 2.51, 2.15, 2.28, 3.28, 2.87], "Zn52–O67": [1.96, 1.97, 1.98, 1.98, 2.0, 3.03, 2.9], "Zn52–N246": [8.71, 6.92, 6.32, 4.8, 3.25, 1.93, 1.93], "Zn54–O61": [2.24, 2.2, 2.21, 2.17, 2.23, 2.88, 2.84], "Zn54–O108": [2.77, 2.79, 2.79, 2.84, 2.86, 2.3, 2.24], "Zn56–O105": [2.27, 2.25, 2.25, 2.05, 2.17, 2.86, 2.35], "Zn56–O194": [2.05, 2.06, 2.06, 2.22, 2.31, 2.76, 2.42], "Zn56–N246": [7.61, 5.76, 5.74, 2.21, 2.05, 1.96, 1.99], "O105–H249": [5.26, 4.63, 3.28, 2.26, 2.59, 0.98, 2.69], "O123–H249": [8.11, 7.82, 6.68, 5.47, 5.54, 2.93, 0.98], "Si158–N246": [1.99, 4.1, 4.24, 6.68, 8.11, 8.76, 8.68], "N246–H249": [1.02, 1.01, 1.01, 1.01, 1.01, 2.64, 4.85]}}}, "hydrogen's_vibrations_in_r²SCAN": {"moving_atoms_with_all_others_held": ["H249"], "harmonic_modes_per_cm": {"start": [1068, 1207, 3383], "top": ["102i", 1139, 3417], "end": [821, 945, 3390]}, "zero_point_energy_to_add_eV": {"barrier": {"H": -0.068, "D": -0.048}, "reverse_barrier": {"H": -0.037, "D": -0.026}, "reaction_energy": {"H": -0.031, "D": -0.022}}}, "rates": {"about": "Estimates as (kT/h) exp(−barrier/kT), with any zero-point term above, and with no entropy or tunnelling. They are for atoms that already lie as at that end, so the supply of a reactant isn't in them. A barrier under 0.15 eV has none, nor has a path with no top between its ends, or an end that is held or that lies over a dip. The isotope ratio is from the harmonic partition functions of the modes above. An error of 0.1 eV is a factor of 18 at 125 °C, and of 6 at 400 °C.", "forward at 125 °C": {"log10_per_second": {"HSE06": -39.5, "HISS": -38.4, "r²SCAN": -38.1, "r²SCAN+rVV10": -37.4, "RPBE": -43.7}, "spread_in_decades": 6.3, "rate_over_that_with_D_for_every_moving_H": 1.9}, "forward at 400 °C": {"log10_per_second": {"HSE06": -17.9, "HISS": -17.2, "r²SCAN": -17.0, "r²SCAN+rVV10": -16.6, "RPBE": -20.3}, "spread_in_decades": 3.7, "rate_over_that_with_D_for_every_moving_H": 1.6}, "reverse at 125 °C": {"log10_per_second": {"HSE06": -9.1, "HISS": -8.5, "r²SCAN": -8.8, "r²SCAN+rVV10": -8.6, "RPBE": -9.7}, "spread_in_decades": 1.2, "rate_over_that_with_D_for_every_moving_H": 1.5}, "reverse at 400 °C": {"log10_per_second": {"HSE06": 0.1, "HISS": 0.5, "r²SCAN": 0.3, "r²SCAN+rVV10": 0.4, "RPBE": -0.2}, "spread_in_decades": 0.7, "rate_over_that_with_D_for_every_moving_H": 1.4}}, "electrons_in_HSE06": {"gap of amorphous InGaZnO₄, eV": 2.62, "start": {"iao_charges": {"N246": -0.72, "H247": 0.34, "H248": 0.34, "H249": 0.34, "Zn56": 1.55, "O105": -0.95}}, "top": {"iao_charges": {"N246": -1.16, "H247": 0.28, "H248": 0.3, "H249": 0.38, "Zn56": 1.5, "O105": -0.73}, "localised orbitals over the valence edge of amorphous InGaZnO₄": [{"eV": 0.63, "spin": "both", "filling": 1.0, "largest_shares": {"N246": 0.29, "O67": 0.13, "Zn56": 0.13, "O63": 0.08}}]}, "end": {"iao_charges": {"N246": -1.16, "H247": 0.28, "H248": 0.29, "H249": 0.37, "Zn56": 1.53, "O105": -0.95}, "localised orbitals over the valence edge of amorphous InGaZnO₄": [{"eV": 1.03, "spin": "both", "filling": 1.0, "largest_shares": {"N246": 0.35, "Zn56": 0.12, "O67": 0.1, "O194": 0.07}}]}}, "ends_in_HSE06": {"start": [{"atom": "N246", "bonds_angstrom": {"H247": 1.013, "H248": 1.015, "H249": 1.015, "Si158": 1.988}, "bond_angles_degrees": [106.1, 106.8, 107.3, 108.9, 112.0, 115.3]}, {"atom": "H247", "bonds_angstrom": {"N246": 1.013}}, {"atom": "H248", "bonds_angstrom": {"N246": 1.015}}, {"atom": "H249", "bonds_angstrom": {"N246": 1.015}}, {"atom": "Zn56", "bonds_angstrom": {"O63": 1.955, "O67": 1.976, "O130": 2.011, "O194": 2.038}, "bond_angles_degrees": [77.4, 86.0, 91.8, 108.0, 127.5, 146.3]}, {"atom": "O105", "bonds_angstrom": {"Si174": 1.636, "Si149": 1.657}, "bond_angles_degrees": [137.1]}], "end": [{"atom": "N246", "bonds_angstrom": {"H248": 1.004, "H247": 1.009, "Zn52": 1.932, "Zn56": 1.989}, "bond_angles_degrees": [102.6, 104.8, 105.5, 107.4, 118.1, 119.2]}, {"atom": "H247", "bonds_angstrom": {"N246": 1.009}}, {"atom": "H248", "bonds_angstrom": {"N246": 1.004}}, {"atom": "H249", "bonds_angstrom": {"O123": 0.974}}, {"atom": "Zn56", "bonds_angstrom": {"O67": 1.981, "N246": 1.989, "O130": 2.04, "O63": 2.115}, "bond_angles_degrees": [83.3, 84.7, 88.9, 91.3, 128.4, 166.4]}, {"atom": "O105", "bonds_angstrom": {"Si174": 1.627, "Si149": 1.667}, "bond_angles_degrees": [138.8]}]}, "near_atoms_in_HSE06_angstrom": {"start": {"H249": [-1.03, -0.57, 6.22], "O105": [-0.05, -0.08, 1.11], "Zn56": [-0.21, 1.2, -0.81], "Si174": [1.05, -1.26, 0.88], "Si149": [-1.69, 0.04, 1.3], "O243": [1.55, -1.21, -0.65], "O130": [0.28, 0.55, -2.65], "O194": [-2.02, 1.1, 0.1], "O63": [1.68, 1.67, -0.63], "N246": [-0.52, 0.14, 6.72], "H248": [-0.86, 1.04, 6.39], "H247": [0.46, 0.09, 6.45], "O123": [-1.1, -2.06, -1.75], "O116": [2.31, -1.02, 1.84], "O107": [-2.36, -1.37, 1.19], "Ga14": [-0.78, -0.87, -3.12], "O244": [0.39, -2.7, 1.22], "O200": [-2.04, 0.7, 2.74], "O67": [-1.15, 2.77, -1.55], "Si165": [2.12, 3.16, -0.17], "Ga1": [-2.96, 2.5, -0.8], "In30": [-2.74, -2.47, -0.44], "O177": [1.61, 3.3, 1.38], "Zn52": [-0.79, 4.51, -0.67], "O61": [-2.42, -0.57, -3.89], "In25": [-0.96, -4.03, -2.53], "O179": [-0.82, 4.06, 2.27], "Si175": [0.79, 4.29, 2.35], "O212": [3.66, 3.41, -0.54], "O109": [-3.33, 3.93, 2.0], "O223": [4.75, -2.53, -0.87], "O191": [-2.96, 1.38, 5.0], "In28": [4.21, -4.64, -0.35], "Zn54": [-3.02, -0.08, -5.94], "Si164": [-2.9, 2.9, 5.61], "O236": [0.46, -2.62, 6.41], "O215": [2.39, 1.72, 6.22], "O139": [-3.29, -1.32, 6.64], "O229": [-2.02, 2.97, 6.96], "O239": [-2.37, 0.28, 8.43], "O108": [5.28, -0.34, -6.87], "O104": [0.28, 1.43, 8.64], "O82": [-0.14, -1.41, 8.75], "Si158": [-0.75, 0.15, 8.69]}, "top, those over 0.1 Å from the start": {"H249": [0.0, 0.0, 0.0], "O105": [-0.13, -0.34, 0.9], "Zn56": [-0.03, 1.68, -1.13], "Si174": [1.16, -1.49, 0.94], "Si149": [-1.91, -0.17, 1.14], "O243": [1.71, -1.43, -0.54], "O130": [0.43, 0.27, -2.38], "O194": [-2.35, 0.68, -0.12], "O63": [1.94, 1.64, -0.55], "N246": [-0.56, 2.52, 0.56], "H248": [0.16, 2.38, 1.24], "H247": [-1.41, 2.27, 1.05], "O123": [-1.11, -2.23, -1.64], "O116": [2.24, -0.96, 1.97], "O107": [-2.37, -1.67, 1.24], "Ga14": [-0.79, -0.96, -2.94], "O244": [0.5, -2.86, 1.37], "O200": [-2.05, 0.58, 2.57], "O67": [-1.5, 2.36, -2.14], "Si165": [2.26, 3.14, -0.06], "Ga1": [-2.97, 2.3, -0.97], "In30": [-2.83, -2.68, -0.44], "O177": [1.86, 3.3, 1.53], "Zn52": [-0.8, 4.34, -0.07], "O61": [-2.36, -0.54, -3.78], "In25": [-0.93, -4.17, -2.41], "O179": [-0.6, 4.12, 2.64], "Si175": [1.01, 4.25, 2.55], "O212": [3.79, 3.5, -0.44], "O109": [-3.08, 3.84, 2.03], "O223": [4.72, -2.66, -0.83], "O191": [-2.83, 1.38, 4.92], "In28": [4.26, -4.92, -0.3], "Zn54": [-3.09, -0.08, -6.03], "O239": [-2.2, 0.26, 8.21], "O108": [5.18, -0.34, -6.86], "O104": [0.24, 1.33, 8.54], "O82": [-0.14, -1.31, 8.63], "Si158": [-0.78, 0.15, 8.92]}, "end, those over 0.1 Å from the start": {"H249": [-0.23, -1.92, -1.1], "O105": [-0.14, -0.22, 0.97], "Zn56": [-0.2, 1.31, -0.81], "Si149": [-1.79, -0.16, 1.17], "O243": [1.52, -1.39, -0.65], "O130": [0.4, 0.41, -2.54], "O194": [-2.39, 0.67, -0.07], "O63": [1.87, 1.64, -0.55], "N246": [-0.63, 2.58, 0.66], "H248": [0.08, 2.42, 1.35], "H247": [-1.49, 2.43, 1.18], "O123": [-1.01, -2.1, -1.66], "O107": [-2.3, -1.66, 1.23], "O244": [0.46, -2.78, 1.26], "O200": [-2.08, 0.57, 2.6], "O67": [-1.47, 2.29, -1.97], "Ga1": [-2.99, 2.29, -0.91], "In30": [-3.06, -2.67, -0.27], "O177": [1.81, 3.41, 1.47], "Zn52": [-0.77, 4.31, -0.17], "O61": [-2.45, -0.71, -3.71], "In25": [-0.92, -4.19, -2.36], "O179": [-0.63, 4.16, 2.72], "Si175": [0.96, 4.32, 2.53], "O212": [3.71, 3.55, -0.49], "O109": [-3.11, 3.86, 2.04], "O223": [4.58, -2.56, -0.84], "O191": [-2.89, 1.42, 4.91], "In28": [4.18, -5.17, -0.3], "Zn54": [-3.42, -0.08, -6.33], "O239": [-2.24, 0.28, 8.22], "O108": [5.42, -0.28, -6.92], "O104": [0.21, 1.33, 8.52], "O82": [-0.17, -1.3, 8.62], "Si158": [-0.81, 0.16, 8.91]}}, "run_times": ["r²SCAN relaxation in our DFT code (245 atoms): 102 s on 16 vCPUs (AMD EPYC).", "r²SCAN single point with a search for lower states in our DFT code, 4 runs (245 to 249 atoms): 126 to 214 s each on 16 vCPUs (AMD EPYC, Intel Xeon).", "sketches of the reaction's routes from a model of springs: 4 s on 2 vCPUs (AMD EPYC).", "searches for saddles and their ends with a learned potential, and not DFT (249 atoms): 118 s on one shared H100.", "r²SCAN single point in our DFT code, 2 runs (249 atoms): 39 to 49 s each on 16 vCPUs (AMD EPYC).", "r²SCAN relaxation of a reaction's end in our DFT code, 4 runs (249 atoms): 141 to 664 s each on 16 vCPUs (AMD EPYC, Intel Xeon).", "search of the reaction's routes with the learned potential PET-MAD (249 atoms): 2,026 s on 16 vCPUs (AMD EPYC).", "r²SCAN elastic band in our DFT code (249 atoms): 1,649 s on 16 vCPUs (AMD EPYC).", "HSE06 relaxation in our DFT code (245 atoms): 22 s on one H200.", "HSE06 single point with a search for lower states in our DFT code, 4 runs (245 to 249 atoms): 36 to 40 s each on one H200.", "HSE06 relaxation of a reaction's end in our DFT code, 2 runs (249 atoms): 16 to 26 s each on one H200.", "HSE06 elastic band in our DFT code (249 atoms): 174 s on one H200.", "HISS single point with a search for lower states in our DFT code, 4 runs (245 to 249 atoms): 52 to 89 s each on one H200.", "RPBE single point with a search for lower states in our DFT code, 4 runs (245 to 249 atoms): 87 to 141 s each on 16 vCPUs (AMD EPYC, Intel Xeon).", "r²SCAN+rVV10 single point with a search for lower states in our DFT code, 4 runs (245 to 249 atoms): 108 to 153 s each on 16 vCPUs (AMD EPYC, Intel Xeon).", "r²SCAN displacements of hydrogen in our DFT code, 3 runs (249 atoms): 142 to 214 s each on 16 vCPUs (AMD EPYC, Intel Xeon)."]}